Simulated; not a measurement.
{"material": "amorphous Hf₀.₇Ti₀.₃O₂ on 4H-SiC", "family": "amorphous insulators on GaN and silicon carbide", "design": {"channel": "4H-SiC", "host": "Hf", "guest": "Ti", "share": 0.3, "nitrogen": 0}, "what": "one cell of amorphous Hf₀.₇Ti₀.₃O₂", "formula": "Hf23Ti10O66", "method": "Quenched from the melt with the learned potential PET-MAD, which also gave the vibrations, and relaxed with its cell in r²SCAN (our DFT code). The gap with vibrations is from one snapshot, so its difference from the gap at rest is noisy. A gap is at Γ. It passes over one filled level for every 20 anions, and up to as many empty ones that are spread over fewer than ten atoms. The optical permittivity is from r²SCAN in VASP.", "check_against_measurements": {"summary": "Barriers for holes were compared with 18 photoemission values from three groups, mostly of simple oxides on GaN. A change of insulator within one group's values was 0.63 eV off, against 1.03 eV for predicting no change, but among the metal oxides alone it was hardly better than predicting no change. Barriers for electrons failed the same check (1.6 eV off, no better than no change), and oxynitrides, the interface's own dipole and the other properties are unchecked.", "properties": {"barrier for holes": {"bar": "missed, with an error in a change of 0.63 eV, where 0.5 was allowed and predicting no change gives 1.03", "least_change_taken_as_resolved": "0.65 eV"}}, "failed": {"barrier for electrons": "an error in a change of 1.63 eV, against a bar of 0.50 and 1.60 for predicting no change"}}, "caveats": ["The hybrid's gaps of these glasses can miss those of real films by about 2 eV either way. Silica's is 9.9 eV against a measured 8.9 (Afanas'ev and Stesmans, 2000), and MgO's barriers on GaN are 2.3 eV for holes and 0.1 for electrons, against a measured 1.2 and 2.8 (Supardan and colleagues, 2019)."], "caution": "Some of these results are doubtful; see the notes after them.", "quench_ps": 13.8, "partly_crystallised": false, "density_g_cm3": 7.575, "optical_permittivity_zz": 4.416, "gap_ev": {"r2scan": 3.597, "hse06": 4.829, "dielectric_dependent_pbe0": 5.366, "dielectric_dependent_pbe0_with_vibrations": 5.174}, "cations": {"Hf": {"anions_around": 6.478, "median_bond_angstrom": 2.117}, "Ti": {"anions_around": 5.6, "median_bond_angstrom": 1.92}}, "largest_force_left_ev_angstrom": 0.054, "structure_from_learned_potential": {"lattice_angstrom": [[10.838, 0.0, 0.0], [0.0, 10.838, 0.0], [0.0, 0.0, 10.838]], "sites_fractional": [["Hf", 0.0894, 0.2078, 0.3433], ["O", 0.3029, 0.9943, 0.0012], ["O", 0.3726, 0.9689, 0.2308], ["O", 0.7846, 0.7848, 0.8824], ["Hf", 0.1586, 0.629, 0.8414], ["Hf", 0.0199, 0.4993, 0.3733], ["Ti", 0.7982, 0.0295, 0.6517], ["Hf", 0.1583, 0.3524, 0.621], ["O", 0.4208, 0.0799, 0.5129], ["O", 0.9389, 0.1086, 0.2817], ["O", 0.4671, 0.3201, 0.33], ["Hf", 0.4299, 0.9695, 0.8647], ["O", 0.9395, 0.9233, 0.656], ["O", 0.8193, 0.2532, 0.9812], ["O", 0.1386, 0.4903, 0.7299], ["Ti", 0.517, 0.4564, 0.6281], ["Hf", 0.7592, 0.946, 0.9632], ["O", 0.9893, 0.6425, 0.4681], ["Hf", 0.7665, 0.64, 0.1244], ["O", 0.7776, 0.6277, 0.6097], ["O", 0.0795, 0.6065, 0.0114], ["O", 0.0307, 0.2762, 0.7697], ["O", 0.1833, 0.1887, 0.5106], ["O", 0.5597, 0.4221, 0.7851], ["O", 0.3028, 0.2488, 0.9704], ["Hf", 0.4161, 0.2924, 0.8267], ["O", 0.5921, 0.0103, 0.3546], ["O", 0.4735, 0.8721, 0.6958], ["Ti", 0.8736, 0.2363, 0.8052], ["Hf", 0.5618, 0.915, 0.5351], ["Hf", 0.1195, 0.8871, 0.7156], ["O", 0.5381, 0.3136, 0.9781], ["O", 0.9993, 0.3318, 0.483], ["O", 0.1852, 0.7486, 0.3288], ["Hf", 0.8913, 0.9338, 0.2234], ["Hf", 0.8026, 0.3274, 0.5062], ["O", 0.6372, 0.7632, 0.4551], ["Hf", 0.4394, 0.6438, 0.0334], ["O", 0.4805, 0.1324, 0.7885], ["O", 0.6228, 0.5742, 0.0126], ["Hf", 0.3178, 0.4448, 0.3095], ["O", 0.2355, 0.277, 0.2493], ["O", 0.46, 0.7818, 0.9062], ["O", 0.2795, 0.9895, 0.7484], ["O", 0.1207, 0.1355, 0.0607], ["Ti", 0.1426, 0.215, 0.9033], ["Hf", 0.5516, 0.9655, 0.1801], ["O", 0.9737, 0.3403, 0.2258], ["O", 0.6843, 0.3577, 0.155], ["O", 0.1742, 0.0507, 0.2911], ["O", 0.7606, 0.8262, 0.1244], ["O", 0.1539, 0.8197, 0.8926], ["Ti", 0.1366, 0.6938, 0.176], ["O", 0.2558, 0.7358, 0.6993], ["O", 0.5147, 0.7697, 0.18], ["Ti", 0.4129, 0.714, 0.7464], ["Hf", 0.8449, 0.7561, 0.7129], ["O", 0.8503, 0.4995, 0.0185], ["O", 0.075, 0.3575, 0.983], ["O", 0.7126, 0.8788, 0.6486], ["O", 0.3712, 0.3803, 0.6414], ["O", 0.7901, 0.373, 0.7751], ["O", 0.1518, 0.5178, 0.2255], ["O", 0.1935, 0.9513, 0.5435], ["O", 0.8604, 0.1895, 0.6271], ["O", 0.6802, 0.6207, 0.2826], ["Hf", 0.8066, 0.6683, 0.4302], ["O", 0.196, 0.4453, 0.4529], ["Hf", 0.5633, 0.1845, 0.4243], ["Hf", 0.2634, 0.9013, 0.3741], ["O", 0.5761, 0.9795, 0.9899], ["Hf", 0.6981, 0.4082, 0.9383], ["O", 0.282, 0.7084, 0.1043], ["Hf", 0.8205, 0.2245, 0.1758], ["O", 0.0213, 0.7167, 0.7398], ["O", 0.9332, 0.6067, 0.2183], ["O", 0.4237, 0.8266, 0.4283], ["Ti", 0.5243, 0.7008, 0.3426], ["O", 0.6553, 0.0837, 0.5638], ["O", 0.8293, 0.4764, 0.4092], ["Ti", 0.2848, 0.0906, 0.611], ["O", 0.3468, 0.5853, 0.8749], ["O", 0.7842, 0.0688, 0.8154], ["O", 0.2477, 0.2246, 0.7417], ["O", 0.7363, 0.056, 0.1562], ["O", 0.9218, 0.99, 0.0284], ["O", 0.0756, 0.0489, 0.8409], ["O", 0.859, 0.8392, 0.3688], ["Hf", 0.1053, 0.9551, 0.002], ["O", 0.6172, 0.3422, 0.5403], ["O", 0.4837, 0.1579, 0.1596], ["Hf", 0.2936, 0.1229, 0.146], ["O", 0.7397, 0.2328, 0.3619], ["O", 0.049, 0.8458, 0.1526], ["Ti", 0.5204, 0.3292, 0.1491], ["O", 0.4337, 0.5701, 0.3826], ["O", 0.4164, 0.4716, 0.1399], ["Ti", 0.0109, 0.4657, 0.0838], ["O", 0.5003, 0.6219, 0.6397]]}, "structure_after_r2scan": {"lattice_angstrom": [[10.997, 0.232, -0.059], [0.232, 11.011, 0.106], [-0.059, 0.106, 10.217]], "sites_fractional": [["Hf", 0.0889, 0.2031, 0.3369], ["O", 0.2644, 0.0696, 0.9638], ["O", 0.3497, 0.9518, 0.1673], ["O", 0.7869, 0.7758, 0.9272], ["Hf", 0.1743, 0.6314, 0.8499], ["Hf", 0.0131, 0.4904, 0.3759], ["Ti", 0.7944, 0.025, 0.6594], ["Hf", 0.1691, 0.3553, 0.6343], ["O", 0.4372, 0.076, 0.492], ["O", 0.9377, 0.1055, 0.2954], ["O", 0.4604, 0.3282, 0.3219], ["Hf", 0.3969, 0.9786, 0.8496], ["O", 0.9368, 0.9173, 0.6681], ["O", 0.8348, 0.2735, 0.9744], ["O", 0.147, 0.4938, 0.7459], ["Ti", 0.5034, 0.4563, 0.598], ["Hf", 0.7414, 0.957, 0.9822], ["O", 0.9915, 0.641, 0.4599], ["Hf", 0.7611, 0.6557, 0.0986], ["O", 0.7938, 0.6383, 0.6295], ["O", 0.0526, 0.6201, 0.0053], ["O", 0.0356, 0.2881, 0.7654], ["O", 0.1834, 0.1889, 0.5269], ["O", 0.5608, 0.4168, 0.7685], ["O", 0.3654, 0.274, 0.0306], ["Hf", 0.4335, 0.2914, 0.8327], ["O", 0.6409, 0.9928, 0.3458], ["O", 0.4517, 0.8808, 0.6742], ["Ti", 0.8946, 0.2189, 0.8077], ["Hf", 0.571, 0.9163, 0.5322], ["Hf", 0.1197, 0.8708, 0.6899], ["O", 0.5748, 0.2929, 0.9674], ["O", 0.0037, 0.3249, 0.4814], ["O", 0.2651, 0.6765, 0.2964], ["Hf", 0.828, 0.9631, 0.2679], ["Hf", 0.8025, 0.3243, 0.5307], ["O", 0.6313, 0.7501, 0.4652], ["Hf", 0.4469, 0.6376, 0.0192], ["O", 0.4734, 0.1252, 0.788], ["O", 0.623, 0.5752, 0.9892], ["Hf", 0.3103, 0.461, 0.314], ["O", 0.2344, 0.2918, 0.2676], ["O", 0.44, 0.7918, 0.8978], ["O", 0.2484, 0.007, 0.7087], ["O", 0.1188, 0.1422, 0.1226], ["Ti", 0.1397, 0.2234, 0.9178], ["Hf", 0.5343, 0.9377, 0.1889], ["O", 0.9636, 0.3475, 0.2208], ["O", 0.6729, 0.3655, 0.1579], ["O", 0.2241, 0.0578, 0.3368], ["O", 0.7125, 0.846, 0.1547], ["O", 0.1426, 0.866, 0.8899], ["Ti", 0.1453, 0.6782, 0.1553], ["O", 0.2518, 0.7324, 0.6954], ["O", 0.4963, 0.7465, 0.1701], ["Ti", 0.4149, 0.715, 0.7337], ["Hf", 0.8509, 0.7581, 0.7416], ["O", 0.8445, 0.5097, 0.9934], ["O", 0.0954, 0.3677, 0.9946], ["O", 0.7084, 0.8778, 0.6749], ["O", 0.3699, 0.3721, 0.6314], ["O", 0.7926, 0.3541, 0.7381], ["O", 0.1331, 0.5121, 0.2154], ["O", 0.1939, 0.8988, 0.5021], ["O", 0.8787, 0.1653, 0.6245], ["O", 0.6774, 0.6232, 0.2752], ["Hf", 0.8075, 0.6651, 0.4352], ["O", 0.1909, 0.4586, 0.4623], ["Hf", 0.5681, 0.1846, 0.4047], ["Hf", 0.2638, 0.8619, 0.3216], ["O", 0.5546, 0.9726, 0.9926], ["Hf", 0.7022, 0.4092, 0.9105], ["O", 0.2626, 0.6788, 0.0379], ["Hf", 0.8136, 0.2449, 0.1782], ["O", 0.0286, 0.7156, 0.75], ["O", 0.9103, 0.6054, 0.2117], ["O", 0.444, 0.8479, 0.3829], ["Ti", 0.529, 0.6808, 0.3457], ["O", 0.6582, 0.0813, 0.5656], ["O", 0.8271, 0.4752, 0.4312], ["Ti", 0.2766, 0.0524, 0.5325], ["O", 0.3684, 0.5781, 0.8494], ["O", 0.7839, 0.0701, 0.8312], ["O", 0.2534, 0.2617, 0.7962], ["O", 0.7368, 0.0872, 0.1268], ["O", 0.9141, 0.9399, 0.0794], ["O", 0.0196, 0.1043, 0.8954], ["O", 0.8544, 0.84, 0.3999], ["Hf", 0.0865, 0.9746, 0.0301], ["O", 0.612, 0.3379, 0.5301], ["O", 0.4942, 0.1371, 0.2133], ["Hf", 0.3067, 0.1402, 0.1553], ["O", 0.7447, 0.228, 0.3681], ["O", 0.1221, 0.8471, 0.1872], ["Ti", 0.5075, 0.3322, 0.1393], ["O", 0.4539, 0.546, 0.4164], ["O", 0.4205, 0.4856, 0.1394], ["Ti", 0.9959, 0.473, 0.0765], ["O", 0.5142, 0.6207, 0.6424]]}, "notes_on_the_results": {"known_limit": "Against 12 measured cases on GaN and SiC, ten of this method's conduction edges were within about 0.8 eV, as often high as low. MgO's was about 3 eV too low, and that of an oxide of Al and Ti 1.5 eV too high. So a change in the barrier for electrons between insulators was no better than predicting none. "}, "run_times": ["r²SCAN and HSE06 on the channel's crystal in our DFT code (8 atoms): 8 s on 16 vCPUs (Intel Xeon).", "melt, quench and vibrations of the glass with PET-MAD, 6 runs (99 atoms): 1,071 to 1,687 s each on 4 vCPUs (AMD EPYC, Intel Xeon).", "r²SCAN relaxation of the glass in our DFT code, 6 runs (99 atoms): 210 to 593 s each on 16 vCPUs (AMD EPYC).", "levels of the glass in our DFT code, once with HSE06 and twice with dielectric-dependent PBE0, 6 runs (99 atoms): 359 to 707 s each on 16 vCPUs (AMD EPYC, Intel Xeon).", "melt and quench of the insulator on the channel with PET-MAD, 10 runs (270 atoms): 765 to 1,961 s each on 16 vCPUs (AMD EPYC, Intel Xeon).", "r²SCAN relaxation of the stack in our DFT code, 10 runs (366 atoms): 201 to 482 s each on 16 vCPUs (AMD EPYC)."]}